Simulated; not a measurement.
{"formula": "YCo12B6", "space_group": "R-3m", "property": "magnetic moments under pressure", "method": {"name": "r²SCAN, from cells of slightly less and more volume with the shape and atoms relaxed, at 0 K", "program": "dft", "known_error": "In our tests of r²SCAN on three strongly magnetic metals, the net moment's fall with pressure was within 12% of the measured one in two of them, but three times too small in YFe₂, and in 29 crystals whose d ln m/d ln V was 1 or more, another meta-GGA found no magnetic order in half, and typically differed by a factor of two in the rest."}, "notes": ["The remaining notes are on the crystal's structure and ground state.", "r²SCAN puts the magnetic metals Cr, Fe and Co too low in energy beside many of their compounds, so one that has been made can seem unstable, most of all where that element is among its competing phases.", "r²SCAN can give a metal moments that are too large, or that the real one lacks, and can choose the wrong order."], "structure": {"cell": {"a": 9.342, "c": 7.358}, "sites": [["Y", "3a", 0, 0, 0], ["Co", "18g", 0.3674, 0, 0.5], ["Co", "18h", 0.0907, 0.9093, 0.3671], ["B", "18h", 0.1493, 0.8507, 0.6199]], "relaxed_in": "r²SCAN", "starting_structure": "a calculated one from the Materials Project"}, "values": {"log_moment_slope_with_log_volume": 1.72, "hydrostatic_bulk_modulus_GPa": 219}, "ground_state": {"method": "r²SCAN", "program": "dft", "energy_above_hull_meV_per_atom": 22, "magnetic_order": "ferromagnetic"}, "notes_on_the_results": {"notes": ["With 2% less and more volume (steps of 0.02 in ln V), and the shape and atoms relaxed, in the same magnetic order, the pressure changes by +4.60 and −4.17 GPa, which is a bulk modulus of 219 GPa. Each 1% of volume changes a by 0.33% and c by 0.33%.", "The integral of the spin density's size, which is 0.66 μB per atom, changes by −3.37% when squeezed and by +3.50% when stretched, so d ln m/d ln V is 1.72. The net moment changes by −0.326 and +0.346 μB per formula unit."]}, "run_times": {"this_property": ["r²SCAN relaxation in a fixed cell, 5 runs (19 atoms, 540 k-points, spin-polarised): from 36 s (2 steps) to 72 s (4 steps) on 16 vCPUs (AMD EPYC), summing to 4.5 min."]}}